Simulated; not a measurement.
{"material": "amorphous Tm₀.₈Al₀.₂O₁.₀₉N₀.₂₇ on GaN", "family": "amorphous insulators on GaN and silicon carbide", "design": {"channel": "GaN", "host": "Tm", "guest": "Al", "share": 0.2, "nitrogen": 0.2}, "what": "one periodic stack of amorphous Tm₀.₈Al₀.₂O₁.₀₉N₀.₂₇ and GaN(0001), with two interfaces", "formula": "Al9Ga120Tm37H18N134O57", "method": "Quenched from the melt with the learned potential PET-MAD, and partly relaxed in r²SCAN (our DFT code) with the channel's inner planes held. The barriers use this stack's line-up, HSE06 edges for the channel, and dielectric-dependent PBE0 edges for the vibrating glass. The channel is two mirrored halves, whose backs are capped with hydrogen and face each other across a gap.", "check_against_measurements": {"summary": "Barriers for holes were compared with 18 photoemission values from three groups, mostly of simple oxides on GaN. A change of insulator within one group's values was 0.63 eV off, against 1.03 eV for predicting no change, but among the metal oxides alone it was hardly better than predicting no change. Barriers for electrons failed the same check (1.6 eV off, no better than no change), and oxynitrides, the interface's own dipole and the other properties are unchecked.", "properties": {"barrier for holes": {"bar": "missed, with an error in a change of 0.63 eV, where 0.5 was allowed and predicting no change gives 1.03", "least_change_taken_as_resolved": "0.65 eV"}}, "failed": {"barrier for electrons": "an error in a change of 1.63 eV, against a bar of 0.50 and 1.60 for predicting no change"}}, "known_limit": "Against 12 measured cases on GaN and SiC, ten of this method's conduction edges were within about 0.8 eV, as often high as low. MgO's was about 3 eV too low, and that of an oxide of Al and Ti 1.5 eV too high. So a change in the barrier for electrons between insulators was no better than predicting none. Where our DFT code holds a lanthanide's 4f shell in the core, it uses pslibrary's PAW files with an added f projector. That projector was set by agreement with VASP, so a repeat in VASP isn't wholly independent.", "caveats": ["The learned potential treated Tm as Lu. DFT has Tm with its 4f shell in the core, so the edges leave out any 4f levels.", "By our own rule, a cell is partly crystallised if its cations' strongest Bragg peak is over half a perfect crystal's. Glassy ones have 0.15 to 0.4 of it, and some lie between.", "The hybrid's gaps of these glasses can miss those of real films by about 2 eV either way. Silica's is 9.9 eV against a measured 8.9 (Afanas'ev and Stesmans, 2000), and MgO's barriers on GaN are 2.3 eV for holes and 0.1 for electrons, against a measured 1.2 and 2.8 (Supardan and colleagues, 2019)."], "quench_ps": 13.8, "partly_crystallised": false, "strongest_bragg_peak_of_the_cations": 0.248, "barriers_ev": {"electrons": 1.629, "holes": -0.495}, "r2scan_gap_at_one_k_point_ev": 0.705, "largest_force_left_ev_angstrom": 0.138, "structure_from_learned_potential": {"lattice_angstrom": [[9.567, 5.524, 0.0], [-9.567, 5.524, 0.0], [0.0, 0.0, 45.456]], "sites_fractional": [["Ga", 0.9971, 0.4973, 0.6098], ["Ga", 0.1667, 0.833, 0.6219], ["Ga", 0.9985, 0.9986, 0.6182], ["Ga", 0.1633, 0.3345, 0.6202], ["Ga", 0.3298, 0.6639, 0.6176], ["Ga", 0.327, 0.1684, 0.6167], ["Ga", 0.4983, 0.4956, 0.6194], ["Ga", 0.6638, 0.8249, 0.6165], ["Ga", 0.4973, 0.9999, 0.6082], ["Ga", 0.6605, 0.3253, 0.6162], ["Ga", 0.8356, 0.662, 0.6176], ["Ga", 0.8303, 0.163, 0.6131], ["N", 0.1647, 0.667, 0.6036], ["N", 0.3288, 0.9995, 0.6032], ["N", 0.1603, 0.1688, 0.6034], ["N", 0.3323, 0.4982, 0.6046], ["N", 0.4975, 0.8305, 0.6031], ["N", 0.4956, 0.3315, 0.6027], ["N", 0.6658, 0.6591, 0.6037], ["N", 0.8294, 0.9929, 0.6026], ["N", 0.6647, 0.163, 0.6003], ["N", 0.8297, 0.4946, 0.6018], ["N", 0.0015, 0.8312, 0.6044], ["N", 1.0, 0.3323, 0.6019], ["Ga", 0.1681, 0.669, 0.5598], ["Ga", 0.3301, 1.0, 0.5594], ["Ga", 0.1652, 0.1672, 0.5605], ["Ga", 0.3333, 0.4987, 0.561], ["Ga", 0.5002, 0.8313, 0.5591], ["Ga", 0.499, 0.3337, 0.5601], ["Ga", 0.6663, 0.6645, 0.5604], ["Ga", 0.8334, 0.998, 0.5598], ["Ga", 0.6678, 0.1681, 0.5578], ["Ga", 0.8317, 0.4999, 0.5589], ["Ga", 0.0004, 0.8332, 0.5611], ["Ga", 0.0015, 0.3326, 0.5588], ["N", 0.0, 0.5, 0.546], ["N", 0.1667, 0.8333, 0.546], ["N", 0.0, 0.0, 0.546], ["N", 0.1667, 0.3333, 0.546], ["N", 0.3333, 0.6667, 0.546], ["N", 0.3333, 0.1667, 0.546], ["N", 0.5, 0.5, 0.546], ["N", 0.6667, 0.8333, 0.546], ["N", 0.5, 0.0, 0.546], ["N", 0.6667, 0.3333, 0.546], ["N", 0.8333, 0.6667, 0.546], ["N", 0.8333, 0.1667, 0.546], ["Ga", 0.0, 0.5, 0.503], ["Ga", 0.1667, 0.8333, 0.503], ["Ga", 0.0, 0.0, 0.503], ["Ga", 0.1667, 0.3333, 0.503], ["Ga", 0.3333, 0.6667, 0.503], ["Ga", 0.3333, 0.1667, 0.503], ["Ga", 0.5, 0.5, 0.503], ["Ga", 0.6667, 0.8333, 0.503], ["Ga", 0.5, 0.0, 0.503], ["Ga", 0.6667, 0.3333, 0.503], ["Ga", 0.8333, 0.6667, 0.503], ["Ga", 0.8333, 0.1667, 0.503], ["N", 0.1667, 0.6667, 0.4889], ["N", 0.3333, 1.0, 0.4889], ["N", 0.1667, 0.1667, 0.4889], ["N", 0.3333, 0.5, 0.4889], ["N", 0.5, 0.8333, 0.4889], ["N", 0.5, 0.3333, 0.4889], ["N", 0.6667, 0.6667, 0.4889], ["N", 0.8333, 1.0, 0.4889], ["N", 0.6667, 0.1667, 0.4889], ["N", 0.8333, 0.5, 0.4889], ["N", 0.0, 0.8333, 0.4889], ["N", 1.0, 0.3333, 0.4889], ["Ga", 0.1667, 0.6667, 0.4458], ["Ga", 0.3333, 1.0, 0.4458], ["Ga", 0.1667, 0.1667, 0.4458], ["Ga", 0.3333, 0.5, 0.4458], ["Ga", 0.5, 0.8333, 0.4458], ["Ga", 0.5, 0.3333, 0.4458], ["Ga", 0.6667, 0.6667, 0.4458], ["Ga", 0.8333, 1.0, 0.4458], ["Ga", 0.6667, 0.1667, 0.4458], ["Ga", 0.8333, 0.5, 0.4458], ["Ga", 0.0, 0.8333, 0.4458], ["Ga", 1.0, 0.3333, 0.4458], ["N", 0.0, 0.5, 0.4318], ["N", 0.1667, 0.8333, 0.4318], ["N", 0.0, 0.0, 0.4318], ["N", 0.1667, 0.3333, 0.4318], ["N", 0.3333, 0.6667, 0.4318], ["N", 0.3333, 0.1667, 0.4318], ["N", 0.5, 0.5, 0.4318], ["N", 0.6667, 0.8333, 0.4318], ["N", 0.5, 0.0, 0.4318], ["N", 0.6667, 0.3333, 0.4318], ["N", 0.8333, 0.6667, 0.4318], ["N", 0.8333, 0.1667, 0.4318], ["Ga", 0.0, 0.5, 0.3887], ["Ga", 0.1667, 0.8333, 0.3887], ["Ga", 0.0, 0.0, 0.3887], ["Ga", 0.1667, 0.3333, 0.3887], ["Ga", 0.3333, 0.6667, 0.3887], ["Ga", 0.3333, 0.1667, 0.3887], ["Ga", 0.5, 0.5, 0.3887], ["Ga", 0.6667, 0.8333, 0.3887], ["Ga", 0.5, 0.0, 0.3887], ["Ga", 0.6667, 0.3333, 0.3887], ["Ga", 0.8333, 0.6667, 0.3887], ["Ga", 0.8333, 0.1667, 0.3887], ["N", 0.1667, 0.6667, 0.3746], ["N", 0.3333, 1.0, 0.3746], ["N", 0.1667, 0.1667, 0.3746], ["N", 0.3333, 0.5, 0.3746], ["N", 0.5, 0.8333, 0.3746], ["N", 0.5, 0.3333, 0.3746], ["N", 0.6667, 0.6667, 0.3746], ["N", 0.8333, 1.0, 0.3746], ["N", 0.6667, 0.1667, 0.3746], ["N", 0.8333, 0.5, 0.3746], ["N", 0.0, 0.8333, 0.3746], ["N", 1.0, 0.3333, 0.3746], ["H", 0.3333, 1.0, 0.3522], ["H", 0.1667, 0.1667, 0.3522], ["H", 0.3333, 0.5, 0.3522], ["H", 0.5, 0.8333, 0.3522], ["H", 0.6667, 0.6667, 0.3522], ["H", 0.6667, 0.1667, 0.3522], ["H", 0.8333, 0.5, 0.3522], ["H", 0.0, 0.8333, 0.3522], ["H", 1.0, 0.3333, 0.3522], ["Ga", 0.0016, 0.5032, 0.9971], ["Ga", 0.1641, 0.8375, 0.0001], ["Ga", 0.9984, 0.999, 0.0026], ["Ga", 0.1643, 0.3313, 0.9995], ["Ga", 0.3334, 0.6666, 0.0081], ["Ga", 0.3368, 0.1664, 0.0029], ["Ga", 0.5024, 0.503, 0.9984], ["Ga", 0.6674, 0.832, 0.9992], ["Ga", 0.4978, 0.9959, 0.9956], ["Ga", 0.6681, 0.3304, 0.0006], ["Ga", 0.8286, 0.6611, 0.0019], ["Ga", 0.8322, 0.1695, 0.9983], ["N", 0.1662, 0.6697, 0.0133], ["N", 0.3342, 0.9974, 0.0143], ["N", 0.1672, 0.1665, 0.0148], ["N", 0.3317, 0.4978, 0.0141], ["N", 0.5017, 0.8331, 0.014], ["N", 0.5021, 0.3357, 0.0143], ["N", 0.6646, 0.6676, 0.0151], ["N", 0.8316, 0.0021, 0.0133], ["N", 0.6639, 0.1616, 0.0134], ["N", 0.8361, 0.4978, 0.0145], ["N", 0.9961, 0.8305, 0.015], ["N", 0.9996, 0.3356, 0.0128], ["Ga", 0.1641, 0.6667, 0.0576], ["Ga", 0.3343, 0.9993, 0.057], ["Ga", 0.167, 0.1669, 0.0576], ["Ga", 0.3336, 0.4977, 0.0577], ["Ga", 0.5026, 0.836, 0.0575], ["Ga", 0.5011, 0.3343, 0.0572], ["Ga", 0.6661, 0.6669, 0.0574], ["Ga", 0.8327, 0.0007, 0.0569], ["Ga", 0.6662, 0.1657, 0.0563], ["Ga", 0.8338, 0.4993, 0.0571], ["Ga", 0.9994, 0.8327, 0.0578], ["Ga", 0.9994, 0.3336, 0.0563], ["N", 0.0, 0.5, 0.0712], ["N", 0.1667, 0.8333, 0.0712], ["N", 0.0, 0.0, 0.0712], ["N", 0.1667, 0.3333, 0.0712], ["N", 0.3333, 0.6667, 0.0712], ["N", 0.3333, 0.1667, 0.0712], ["N", 0.5, 0.5, 0.0712], ["N", 0.6667, 0.8333, 0.0712], ["N", 0.5, 0.0, 0.0712], ["N", 0.6667, 0.3333, 0.0712], ["N", 0.8333, 0.6667, 0.0712], ["N", 0.8333, 0.1667, 0.0712], ["Ga", 0.0, 0.5, 0.1143], ["Ga", 0.1667, 0.8333, 0.1143], ["Ga", 0.0, 0.0, 0.1143], ["Ga", 0.1667, 0.3333, 0.1143], ["Ga", 0.3333, 0.6667, 0.1143], ["Ga", 0.3333, 0.1667, 0.1143], ["Ga", 0.5, 0.5, 0.1143], ["Ga", 0.6667, 0.8333, 0.1143], ["Ga", 0.5, 0.0, 0.1143], ["Ga", 0.6667, 0.3333, 0.1143], ["Ga", 0.8333, 0.6667, 0.1143], ["Ga", 0.8333, 0.1667, 0.1143], ["N", 0.1667, 0.6667, 0.1284], ["N", 0.3333, 1.0, 0.1284], ["N", 0.1667, 0.1667, 0.1284], ["N", 0.3333, 0.5, 0.1284], ["N", 0.5, 0.8333, 0.1284], ["N", 0.5, 0.3333, 0.1284], ["N", 0.6667, 0.6667, 0.1284], ["N", 0.8333, 1.0, 0.1284], ["N", 0.6667, 0.1667, 0.1284], ["N", 0.8333, 0.5, 0.1284], ["N", 0.0, 0.8333, 0.1284], ["N", 1.0, 0.3333, 0.1284], ["Ga", 0.1667, 0.6667, 0.1714], ["Ga", 0.3333, 1.0, 0.1714], ["Ga", 0.1667, 0.1667, 0.1714], ["Ga", 0.3333, 0.5, 0.1714], ["Ga", 0.5, 0.8333, 0.1714], ["Ga", 0.5, 0.3333, 0.1714], ["Ga", 0.6667, 0.6667, 0.1714], ["Ga", 0.8333, 1.0, 0.1714], ["Ga", 0.6667, 0.1667, 0.1714], ["Ga", 0.8333, 0.5, 0.1714], ["Ga", 0.0, 0.8333, 0.1714], ["Ga", 1.0, 0.3333, 0.1714], ["N", 0.0, 0.5, 0.1855], ["N", 0.1667, 0.8333, 0.1855], ["N", 0.0, 0.0, 0.1855], ["N", 0.1667, 0.3333, 0.1855], ["N", 0.3333, 0.6667, 0.1855], ["N", 0.3333, 0.1667, 0.1855], ["N", 0.5, 0.5, 0.1855], ["N", 0.6667, 0.8333, 0.1855], ["N", 0.5, 0.0, 0.1855], ["N", 0.6667, 0.3333, 0.1855], ["N", 0.8333, 0.6667, 0.1855], ["N", 0.8333, 0.1667, 0.1855], ["Ga", 0.0, 0.5, 0.2285], ["Ga", 0.1667, 0.8333, 0.2285], ["Ga", 0.0, 0.0, 0.2285], ["Ga", 0.1667, 0.3333, 0.2285], ["Ga", 0.3333, 0.6667, 0.2285], ["Ga", 0.3333, 0.1667, 0.2285], ["Ga", 0.5, 0.5, 0.2285], ["Ga", 0.6667, 0.8333, 0.2285], ["Ga", 0.5, 0.0, 0.2285], ["Ga", 0.6667, 0.3333, 0.2285], ["Ga", 0.8333, 0.6667, 0.2285], ["Ga", 0.8333, 0.1667, 0.2285], ["N", 0.1667, 0.6667, 0.2426], ["N", 0.3333, 1.0, 0.2426], ["N", 0.1667, 0.1667, 0.2426], ["N", 0.3333, 0.5, 0.2426], ["N", 0.5, 0.8333, 0.2426], ["N", 0.5, 0.3333, 0.2426], ["N", 0.6667, 0.6667, 0.2426], ["N", 0.8333, 1.0, 0.2426], ["N", 0.6667, 0.1667, 0.2426], ["N", 0.8333, 0.5, 0.2426], ["N", 0.0, 0.8333, 0.2426], ["N", 1.0, 0.3333, 0.2426], ["H", 0.3333, 1.0, 0.2651], ["H", 0.1667, 0.1667, 0.2651], ["H", 0.3333, 0.5, 0.2651], ["H", 0.5, 0.8333, 0.2651], ["H", 0.6667, 0.6667, 0.2651], ["H", 0.6667, 0.1667, 0.2651], ["H", 0.8333, 0.5, 0.2651], ["H", 0.0, 0.8333, 0.2651], ["H", 1.0, 0.3333, 0.2651], ["O", 0.8446, 0.1684, 0.6526], ["Tm", 0.4122, 0.1012, 0.7435], ["O", 0.0635, 0.6796, 0.7295], ["O", 0.9505, 0.4518, 0.6756], ["O", 0.8003, 0.6383, 0.9622], ["N", 0.2887, 0.9268, 0.9026], ["O", 0.4928, 0.4909, 0.6612], ["Tm", 0.413, 0.8679, 0.874], ["N", 0.6553, 0.3048, 0.6559], ["Tm", 0.6914, 0.9786, 0.8059], ["N", 0.3293, 0.7152, 0.7144], ["N", 0.4962, 0.9768, 0.9552], ["Tm", 0.164, 0.7183, 0.9267], ["O", 0.9764, 0.4321, 0.8161], ["N", 0.5071, 0.5084, 0.9573], ["N", 0.0949, 0.2077, 0.7609], ["O", 0.5158, 0.4873, 0.7968], ["Tm", 0.6766, 0.0133, 0.9303], ["O", 0.4914, 0.7716, 0.7912], ["Tm", 0.7411, 0.8383, 0.8747], ["Tm", 0.1777, 0.4885, 0.8844], ["O", 0.0042, 0.3189, 0.9035], ["Tm", 0.4987, 0.6796, 0.9316], ["Al", 0.1666, 0.0172, 0.9464], ["O", 0.172, 0.7216, 0.7881], ["Tm", 0.1869, 0.6023, 0.7528], ["Tm", 0.8485, 0.8105, 0.9347], ["O", 0.4555, 0.2872, 0.8537], ["Tm", 0.4104, 0.5888, 0.8192], ["O", 0.7574, 0.4988, 0.8591], ["N", 0.3861, 0.2847, 0.7548], ["Al", 0.8931, 0.6146, 0.8857], ["O", 0.3041, 0.7073, 0.8411], ["O", 0.673, 0.8355, 0.9578], ["O", 0.8433, 0.1838, 0.9564], ["O", 0.8431, 0.984, 0.9102], ["O", 0.307, 0.1771, 0.6566], ["O", 0.1639, 0.023, 0.732], ["O", 0.4112, 0.0709, 0.6977], ["O", 0.0227, 0.5287, 0.9566], ["Tm", 0.6283, 0.2322, 0.8554], ["Tm", 0.6081, 0.4649, 0.7476], ["Al", 0.7906, 0.457, 0.674], ["O", 0.0063, 0.997, 0.9611], ["Tm", 0.0718, 0.3078, 0.804], ["O", 0.8117, 0.175, 0.7857], ["Tm", 0.8158, 0.3744, 0.782], ["N", 0.9476, 0.8046, 0.8899], ["Al", 0.0397, 0.2966, 0.7353], ["O", 0.5002, 0.9745, 0.7596], ["O", 0.6773, 0.3369, 0.96], ["O", 0.33, 0.6797, 0.6577], ["O", 0.1676, 0.3175, 0.9595], ["O", 0.8364, 0.6244, 0.6577], ["Tm", 0.7215, 0.5671, 0.8171], ["Tm", 0.0135, 0.9386, 0.8262], ["O", 0.6565, 0.8047, 0.6567], ["O", 0.1441, 0.3694, 0.6602], ["Tm", 0.533, 0.7908, 0.7424], ["Tm", 0.5707, 0.4837, 0.8817], ["O", 0.6503, 0.1656, 0.901], ["Tm", 0.247, 0.234, 0.8645], ["O", 0.6397, 0.2641, 0.746], ["Tm", 0.0005, 0.739, 0.7685], ["O", 0.6597, 0.6702, 0.9079], ["N", 0.1946, 0.8435, 0.6628], ["O", 0.5357, 0.6065, 0.7217], ["O", 0.2159, 0.4207, 0.7235], ["Al", 0.1399, 0.9475, 0.8893], ["O", 0.9566, 0.7269, 0.8205], ["Tm", 0.1237, 0.6582, 0.688], ["O", 0.6459, 0.3276, 0.8119], ["Tm", 0.9352, 0.9945, 0.7418], ["O", 0.619, 0.954, 0.7055], ["N", 0.7975, 0.5642, 0.7721], ["O", 0.5206, 0.3355, 0.9164], ["Tm", 0.7133, 0.1166, 0.7399], ["N", 0.0504, 0.5972, 0.8837], ["O", 0.0139, 0.9362, 0.7792], ["Al", 0.182, 0.1008, 0.7718], ["O", 0.7852, 0.5092, 0.9148], ["O", 0.2621, 0.48, 0.7814], ["O", 0.5711, 0.8514, 0.8955], ["O", 0.3494, 0.4307, 0.894], ["O", 0.3083, 0.0442, 0.7864], ["Tm", 0.4286, 0.2653, 0.8055], ["O", 0.8349, 0.9583, 0.8339], ["Tm", 0.0785, 0.6299, 0.8342], ["Tm", 0.3494, 0.5388, 0.6878], ["Tm", 0.4254, 0.8891, 0.6831], ["O", 0.3268, 0.1489, 0.9614], ["O", 0.8424, 0.8509, 0.7074], ["Tm", 0.1677, 0.0047, 0.684], ["O", 0.7377, 0.9391, 0.7591], ["Tm", 0.3802, 0.8944, 0.801], ["N", 0.1721, 0.1123, 0.9108], ["O", 0.1825, 0.0178, 0.8539], ["O", 0.6025, 0.6477, 0.8463], ["O", 0.687, 0.4724, 0.703], ["N", 0.538, 0.0181, 0.8355], ["Tm", 0.3389, 0.3296, 0.9358], ["O", 0.2106, 0.3988, 0.8428], ["O", 0.1427, 0.8545, 0.9594], ["N", 0.9144, 0.181, 0.7093], ["O", 0.1904, 0.1802, 0.8117], ["O", 0.997, 0.9994, 0.6585], ["Al", 0.2772, 0.3644, 0.7552], ["Tm", 0.4636, 0.117, 0.9279], ["Tm", 0.4937, 0.2875, 0.681], ["O", 0.306, 0.6543, 0.9144], ["Tm", 0.8639, 0.3726, 0.9297], ["O", 0.9937, 0.408, 0.7529], ["Tm", 0.6947, 0.6643, 0.6856], ["Al", 0.6589, 0.4779, 0.9441], ["Tm", 0.8099, 0.9905, 0.6787], ["Tm", 0.0079, 0.1672, 0.9304], ["Al", 0.9699, 0.2978, 0.6754]]}, "structure_after_r2scan": {"lattice_angstrom": [[9.567, 5.524, 0.0], [-9.567, 5.524, 0.0], [0.0, 0.0, 45.456]], "sites_fractional": [["Ga", 0.9969, 0.4963, 0.6109], ["Ga", 0.1659, 0.8332, 0.6221], ["Ga", 0.9989, 0.9989, 0.6183], ["Ga", 0.1643, 0.3346, 0.6204], ["Ga", 0.3293, 0.6638, 0.6179], ["Ga", 0.3271, 0.1686, 0.6172], ["Ga", 0.4987, 0.4955, 0.6198], ["Ga", 0.6634, 0.8244, 0.617], ["Ga", 0.4978, 0.0006, 0.6083], ["Ga", 0.6612, 0.325, 0.6167], ["Ga", 0.8362, 0.6617, 0.6177], ["Ga", 0.8315, 0.163, 0.6132], ["N", 0.164, 0.6661, 0.6036], ["N", 0.3293, 0.0003, 0.6032], ["N", 0.1609, 0.1691, 0.6033], ["N", 0.333, 0.4985, 0.6046], ["N", 0.4975, 0.8307, 0.6031], ["N", 0.4963, 0.3316, 0.6029], ["N", 0.6663, 0.6592, 0.6038], ["N", 0.8291, 0.9923, 0.6026], ["N", 0.666, 0.1633, 0.6003], ["N", 0.8302, 0.4943, 0.6019], ["N", 0.0008, 0.8313, 0.6042], ["N", 0.0009, 0.3325, 0.6019], ["Ga", 0.1676, 0.6686, 0.5602], ["Ga", 0.33, 0.0002, 0.5598], ["Ga", 0.1652, 0.1674, 0.5608], ["Ga", 0.3334, 0.4986, 0.5614], ["Ga", 0.5002, 0.8313, 0.5594], ["Ga", 0.4989, 0.3337, 0.5606], ["Ga", 0.6664, 0.6644, 0.5608], ["Ga", 0.8334, 0.9979, 0.5601], ["Ga", 0.6679, 0.1681, 0.5582], ["Ga", 0.832, 0.4999, 0.5593], ["Ga", 0.0002, 0.8332, 0.5613], ["Ga", 0.0018, 0.3331, 0.5592], ["N", 0.0, 0.5, 0.546], ["N", 0.1667, 0.8333, 0.546], ["N", 0.0, 0.0, 0.546], ["N", 0.1667, 0.3333, 0.546], ["N", 0.3333, 0.6667, 0.546], ["N", 0.3333, 0.1667, 0.546], ["N", 0.5, 0.5, 0.546], ["N", 0.6667, 0.8333, 0.546], ["N", 0.5, 0.0, 0.546], ["N", 0.6667, 0.3333, 0.546], ["N", 0.8333, 0.6667, 0.546], ["N", 0.8333, 0.1667, 0.546], ["Ga", 0.0, 0.5, 0.503], ["Ga", 0.1667, 0.8333, 0.503], ["Ga", 0.0, 0.0, 0.503], ["Ga", 0.1667, 0.3333, 0.503], ["Ga", 0.3333, 0.6667, 0.503], ["Ga", 0.3333, 0.1667, 0.503], ["Ga", 0.5, 0.5, 0.503], ["Ga", 0.6667, 0.8333, 0.503], ["Ga", 0.5, 0.0, 0.503], ["Ga", 0.6667, 0.3333, 0.503], ["Ga", 0.8333, 0.6667, 0.503], ["Ga", 0.8333, 0.1667, 0.503], ["N", 0.1667, 0.6667, 0.4889], ["N", 0.3333, 1.0, 0.4889], ["N", 0.1667, 0.1667, 0.4889], ["N", 0.3333, 0.5, 0.4889], ["N", 0.5, 0.8333, 0.4889], ["N", 0.5, 0.3333, 0.4889], ["N", 0.6667, 0.6667, 0.4889], ["N", 0.8333, 1.0, 0.4889], ["N", 0.6667, 0.1667, 0.4889], ["N", 0.8333, 0.5, 0.4889], ["N", 0.0, 0.8333, 0.4889], ["N", 1.0, 0.3333, 0.4889], ["Ga", 0.1667, 0.6667, 0.4458], ["Ga", 0.3333, 1.0, 0.4458], ["Ga", 0.1667, 0.1667, 0.4458], ["Ga", 0.3333, 0.5, 0.4458], ["Ga", 0.5, 0.8333, 0.4458], ["Ga", 0.5, 0.3333, 0.4458], ["Ga", 0.6667, 0.6667, 0.4458], ["Ga", 0.8333, 1.0, 0.4458], ["Ga", 0.6667, 0.1667, 0.4458], ["Ga", 0.8333, 0.5, 0.4458], ["Ga", 0.0, 0.8333, 0.4458], ["Ga", 1.0, 0.3333, 0.4458], ["N", 0.0, 0.5, 0.4318], ["N", 0.1667, 0.8333, 0.4318], ["N", 0.0, 0.0, 0.4318], ["N", 0.1667, 0.3333, 0.4318], ["N", 0.3333, 0.6667, 0.4318], ["N", 0.3333, 0.1667, 0.4318], ["N", 0.5, 0.5, 0.4318], ["N", 0.6667, 0.8333, 0.4318], ["N", 0.5, 0.0, 0.4318], ["N", 0.6667, 0.3333, 0.4318], ["N", 0.8333, 0.6667, 0.4318], ["N", 0.8333, 0.1667, 0.4318], ["Ga", 0.0, 0.5, 0.3887], ["Ga", 0.1667, 0.8333, 0.3887], ["Ga", 0.0, 0.0, 0.3887], ["Ga", 0.1667, 0.3333, 0.3887], ["Ga", 0.3333, 0.6667, 0.3887], ["Ga", 0.3333, 0.1667, 0.3887], ["Ga", 0.5, 0.5, 0.3887], ["Ga", 0.6667, 0.8333, 0.3887], ["Ga", 0.5, 0.0, 0.3887], ["Ga", 0.6667, 0.3333, 0.3887], ["Ga", 0.8333, 0.6667, 0.3887], ["Ga", 0.8333, 0.1667, 0.3887], ["N", 0.1667, 0.6667, 0.3746], ["N", 0.3333, 1.0, 0.3746], ["N", 0.1667, 0.1667, 0.3746], ["N", 0.3333, 0.5, 0.3746], ["N", 0.5, 0.8333, 0.3746], ["N", 0.5, 0.3333, 0.3746], ["N", 0.6667, 0.6667, 0.3746], ["N", 0.8333, 1.0, 0.3746], ["N", 0.6667, 0.1667, 0.3746], ["N", 0.8333, 0.5, 0.3746], ["N", 0.0, 0.8333, 0.3746], ["N", 1.0, 0.3333, 0.3746], ["H", 0.3333, 1.0, 0.3522], ["H", 0.1667, 0.1667, 0.3522], ["H", 0.3333, 0.5, 0.3522], ["H", 0.5, 0.8333, 0.3522], ["H", 0.6667, 0.6667, 0.3522], ["H", 0.6667, 0.1667, 0.3522], ["H", 0.8333, 0.5, 0.3522], ["H", 0.0, 0.8333, 0.3522], ["H", 1.0, 0.3333, 0.3522], ["Ga", 0.0014, 0.5036, 0.9972], ["Ga", 0.1642, 0.8387, 0.0], ["Ga", 0.9995, 0.0005, 0.0026], ["Ga", 0.165, 0.3323, 0.0], ["Ga", 0.3338, 0.6688, 0.0077], ["Ga", 0.3373, 0.1674, 0.003], ["Ga", 0.5034, 0.5046, 0.9988], ["Ga", 0.6681, 0.8328, 0.9993], ["Ga", 0.499, 0.9977, 0.9961], ["Ga", 0.6695, 0.3319, 0.0008], ["Ga", 0.8291, 0.6619, 0.0024], ["Ga", 0.8333, 0.1709, 0.9983], ["N", 0.1663, 0.6709, 0.0133], ["N", 0.3341, 0.9982, 0.0146], ["N", 0.168, 0.1674, 0.0152], ["N", 0.332, 0.4998, 0.0143], ["N", 0.5026, 0.834, 0.0143], ["N", 0.5031, 0.3362, 0.0145], ["N", 0.6658, 0.6692, 0.0155], ["N", 0.8327, 0.0035, 0.0134], ["N", 0.6658, 0.1637, 0.0138], ["N", 0.8371, 0.4988, 0.0148], ["N", 0.9966, 0.8318, 0.0152], ["N", 0.0002, 0.3368, 0.0132], ["Ga", 0.1641, 0.6668, 0.0573], ["Ga", 0.3342, 0.9995, 0.0569], ["Ga", 0.167, 0.1669, 0.0576], ["Ga", 0.3335, 0.4981, 0.0575], ["Ga", 0.5027, 0.836, 0.0574], ["Ga", 0.5013, 0.3343, 0.057], ["Ga", 0.6663, 0.6672, 0.0573], ["Ga", 0.8327, 0.0009, 0.0566], ["Ga", 0.6665, 0.166, 0.0563], ["Ga", 0.8339, 0.4993, 0.057], ["Ga", 0.9993, 0.8329, 0.0575], ["Ga", 0.9992, 0.3337, 0.0561], ["N", 0.0, 0.5, 0.0712], ["N", 0.1667, 0.8333, 0.0712], ["N", 0.0, 0.0, 0.0712], ["N", 0.1667, 0.3333, 0.0712], ["N", 0.3333, 0.6667, 0.0712], ["N", 0.3333, 0.1667, 0.0712], ["N", 0.5, 0.5, 0.0712], ["N", 0.6667, 0.8333, 0.0712], ["N", 0.5, 0.0, 0.0712], ["N", 0.6667, 0.3333, 0.0712], ["N", 0.8333, 0.6667, 0.0712], ["N", 0.8333, 0.1667, 0.0712], ["Ga", 0.0, 0.5, 0.1143], ["Ga", 0.1667, 0.8333, 0.1143], ["Ga", 0.0, 0.0, 0.1143], ["Ga", 0.1667, 0.3333, 0.1143], ["Ga", 0.3333, 0.6667, 0.1143], ["Ga", 0.3333, 0.1667, 0.1143], ["Ga", 0.5, 0.5, 0.1143], ["Ga", 0.6667, 0.8333, 0.1143], ["Ga", 0.5, 0.0, 0.1143], ["Ga", 0.6667, 0.3333, 0.1143], ["Ga", 0.8333, 0.6667, 0.1143], ["Ga", 0.8333, 0.1667, 0.1143], ["N", 0.1667, 0.6667, 0.1284], ["N", 0.3333, 1.0, 0.1284], ["N", 0.1667, 0.1667, 0.1284], ["N", 0.3333, 0.5, 0.1284], ["N", 0.5, 0.8333, 0.1284], ["N", 0.5, 0.3333, 0.1284], ["N", 0.6667, 0.6667, 0.1284], ["N", 0.8333, 1.0, 0.1284], ["N", 0.6667, 0.1667, 0.1284], ["N", 0.8333, 0.5, 0.1284], ["N", 0.0, 0.8333, 0.1284], ["N", 1.0, 0.3333, 0.1284], ["Ga", 0.1667, 0.6667, 0.1714], ["Ga", 0.3333, 1.0, 0.1714], ["Ga", 0.1667, 0.1667, 0.1714], ["Ga", 0.3333, 0.5, 0.1714], ["Ga", 0.5, 0.8333, 0.1714], ["Ga", 0.5, 0.3333, 0.1714], ["Ga", 0.6667, 0.6667, 0.1714], ["Ga", 0.8333, 1.0, 0.1714], ["Ga", 0.6667, 0.1667, 0.1714], ["Ga", 0.8333, 0.5, 0.1714], ["Ga", 0.0, 0.8333, 0.1714], ["Ga", 1.0, 0.3333, 0.1714], ["N", 0.0, 0.5, 0.1855], ["N", 0.1667, 0.8333, 0.1855], ["N", 0.0, 0.0, 0.1855], ["N", 0.1667, 0.3333, 0.1855], ["N", 0.3333, 0.6667, 0.1855], ["N", 0.3333, 0.1667, 0.1855], ["N", 0.5, 0.5, 0.1855], ["N", 0.6667, 0.8333, 0.1855], ["N", 0.5, 0.0, 0.1855], ["N", 0.6667, 0.3333, 0.1855], ["N", 0.8333, 0.6667, 0.1855], ["N", 0.8333, 0.1667, 0.1855], ["Ga", 0.0, 0.5, 0.2285], ["Ga", 0.1667, 0.8333, 0.2285], ["Ga", 0.0, 0.0, 0.2285], ["Ga", 0.1667, 0.3333, 0.2285], ["Ga", 0.3333, 0.6667, 0.2285], ["Ga", 0.3333, 0.1667, 0.2285], ["Ga", 0.5, 0.5, 0.2285], ["Ga", 0.6667, 0.8333, 0.2285], ["Ga", 0.5, 0.0, 0.2285], ["Ga", 0.6667, 0.3333, 0.2285], ["Ga", 0.8333, 0.6667, 0.2285], ["Ga", 0.8333, 0.1667, 0.2285], ["N", 0.1667, 0.6667, 0.2426], ["N", 0.3333, 1.0, 0.2426], ["N", 0.1667, 0.1667, 0.2426], ["N", 0.3333, 0.5, 0.2426], ["N", 0.5, 0.8333, 0.2426], ["N", 0.5, 0.3333, 0.2426], ["N", 0.6667, 0.6667, 0.2426], ["N", 0.8333, 1.0, 0.2426], ["N", 0.6667, 0.1667, 0.2426], ["N", 0.8333, 0.5, 0.2426], ["N", 0.0, 0.8333, 0.2426], ["N", 1.0, 0.3333, 0.2426], ["H", 0.3333, 1.0, 0.2651], ["H", 0.1667, 0.1667, 0.2651], ["H", 0.3333, 0.5, 0.2651], ["H", 0.5, 0.8333, 0.2651], ["H", 0.6667, 0.6667, 0.2651], ["H", 0.6667, 0.1667, 0.2651], ["H", 0.8333, 0.5, 0.2651], ["H", 0.0, 0.8333, 0.2651], ["H", 1.0, 0.3333, 0.2651], ["O", 0.8462, 0.169, 0.6525], ["Tm", 0.4098, 0.0961, 0.7439], ["O", 0.0675, 0.6812, 0.729], ["O", 0.9509, 0.4506, 0.6745], ["O", 0.801, 0.6384, 0.9631], ["N", 0.2902, 0.929, 0.9035], ["O", 0.4951, 0.4911, 0.6612], ["Tm", 0.4133, 0.8673, 0.8744], ["N", 0.6547, 0.3022, 0.6562], ["Tm", 0.6938, 0.9795, 0.8061], ["N", 0.3348, 0.7168, 0.7147], ["N", 0.4977, 0.9802, 0.9562], ["Tm", 0.1613, 0.7179, 0.9265], ["O", 0.9795, 0.4348, 0.8163], ["N", 0.5096, 0.5096, 0.9582], ["N", 0.0972, 0.2105, 0.7606], ["O", 0.5176, 0.4863, 0.7967], ["Tm", 0.6772, 0.0136, 0.9306], ["O", 0.4934, 0.7721, 0.7915], ["Tm", 0.743, 0.8411, 0.8749], ["Tm", 0.1799, 0.4904, 0.8838], ["O", 0.0074, 0.3211, 0.9037], ["Tm", 0.499, 0.6791, 0.9314], ["Al", 0.1679, 0.0183, 0.9464], ["O", 0.1725, 0.7221, 0.7882], ["Tm", 0.1882, 0.6027, 0.753], ["Tm", 0.8512, 0.81, 0.9351], ["O", 0.4582, 0.288, 0.8544], ["Tm", 0.4118, 0.5883, 0.8194], ["O", 0.7622, 0.504, 0.8594], ["N", 0.3818, 0.2802, 0.755], ["Al", 0.8963, 0.6182, 0.886], ["O", 0.3045, 0.7077, 0.8412], ["O", 0.6736, 0.8354, 0.9583], ["O", 0.8455, 0.1858, 0.9568], ["O", 0.8437, 0.9842, 0.9112], ["O", 0.3068, 0.1796, 0.6567], ["O", 0.1645, 0.0194, 0.7327], ["O", 0.4063, 0.0686, 0.6974], ["O", 0.0221, 0.5278, 0.957], ["Tm", 0.6297, 0.2315, 0.8557], ["Tm", 0.6078, 0.463, 0.7483], ["Al", 0.7907, 0.4551, 0.6739], ["O", 0.0082, 0.9993, 0.9614], ["Tm", 0.0722, 0.3079, 0.8039], ["O", 0.8147, 0.1771, 0.7863], ["Tm", 0.8187, 0.3766, 0.7824], ["N", 0.9515, 0.8077, 0.8906], ["Al", 0.0426, 0.2992, 0.7349], ["O", 0.5047, 0.9761, 0.7604], ["O", 0.6819, 0.3398, 0.9604], ["O", 0.3301, 0.6811, 0.6576], ["O", 0.1681, 0.3178, 0.9603], ["O", 0.8374, 0.6224, 0.6575], ["Tm", 0.7242, 0.5718, 0.8175], ["Tm", 0.0176, 0.9443, 0.8262], ["O", 0.6538, 0.8034, 0.657], ["O", 0.1459, 0.3707, 0.6602], ["Tm", 0.5373, 0.7909, 0.7431], ["Tm", 0.575, 0.4859, 0.8821], ["O", 0.6533, 0.1688, 0.902], ["Tm", 0.2495, 0.2369, 0.8645], ["O", 0.6369, 0.2645, 0.7466], ["Tm", 0.0042, 0.7446, 0.7682], ["O", 0.6623, 0.6723, 0.9084], ["N", 0.1938, 0.845, 0.6624], ["O", 0.5363, 0.6049, 0.7212], ["O", 0.2187, 0.4232, 0.7234], ["Al", 0.1431, 0.9502, 0.8895], ["O", 0.9587, 0.7317, 0.82], ["Tm", 0.1239, 0.658, 0.6875], ["O", 0.6497, 0.3316, 0.8127], ["Tm", 0.9385, 0.9978, 0.742], ["O", 0.6211, 0.9551, 0.7061], ["N", 0.8003, 0.5664, 0.7722], ["O", 0.5238, 0.3392, 0.9173], ["Tm", 0.7156, 0.1197, 0.7405], ["N", 0.0509, 0.5972, 0.8842], ["O", 0.016, 0.9418, 0.7794], ["Al", 0.1867, 0.1054, 0.7717], ["O", 0.7882, 0.5145, 0.9152], ["O", 0.2643, 0.4808, 0.7815], ["O", 0.5726, 0.8522, 0.8961], ["O", 0.3534, 0.4341, 0.8942], ["O", 0.3081, 0.0425, 0.7871], ["Tm", 0.4315, 0.2642, 0.8061], ["O", 0.8377, 0.963, 0.8346], ["Tm", 0.0778, 0.633, 0.8343], ["Tm", 0.3535, 0.5426, 0.6881], ["Tm", 0.429, 0.8892, 0.6834], ["O", 0.327, 0.1502, 0.9619], ["O", 0.8456, 0.8527, 0.707], ["Tm", 0.1678, 0.0049, 0.6846], ["O", 0.7402, 0.9407, 0.7595], ["Tm", 0.381, 0.8935, 0.8014], ["N", 0.1755, 0.1154, 0.9112], ["O", 0.1867, 0.0214, 0.8544], ["O", 0.6033, 0.6495, 0.8466], ["O", 0.6899, 0.4725, 0.7029], ["N", 0.5408, 0.0175, 0.8363], ["Tm", 0.3397, 0.3317, 0.9357], ["O", 0.2138, 0.4014, 0.8425], ["O", 0.1402, 0.8547, 0.9597], ["N", 0.9175, 0.1825, 0.709], ["O", 0.1917, 0.1815, 0.8118], ["O", 0.9972, 0.0003, 0.6582], ["Al", 0.2789, 0.3664, 0.7552], ["Tm", 0.4638, 0.1195, 0.928], ["Tm", 0.4934, 0.2875, 0.6818], ["O", 0.3055, 0.6556, 0.9147], ["Tm", 0.8643, 0.3737, 0.9286], ["O", 0.9946, 0.4076, 0.7529], ["Tm", 0.697, 0.6635, 0.6861], ["Al", 0.6608, 0.4793, 0.9445], ["Tm", 0.8092, 0.9909, 0.679], ["Tm", 0.0096, 0.1685, 0.9304], ["Al", 0.9717, 0.2979, 0.6752]]}, "definitions": "The barrier for holes is the channel's valence edge less the insulator's, and that for electrons is the insulator's conduction edge less the channel's. By our own rule, the glass's valence edge passes over one filled level for every 20 anions, which in oxides usually puts it 0.2 to 0.7 eV under the highest, and with nitrogen can put it further. Its conduction edge passes over up to as many empty levels that are spread over fewer than ten atoms.", "run_times": ["r²SCAN and HSE06 on the channel's crystal in our DFT code (4 atoms): 11 s on 16 vCPUs (Intel Xeon).", "melt, quench and vibrations of the glass with PET-MAD, 6 runs (104 atoms): 1,090 to 2,278 s each on 4 vCPUs (AMD EPYC, Intel Xeon).", "r²SCAN relaxation of the glass in our DFT code, 6 runs (104 atoms): 208 to 635 s each on 16 vCPUs (Intel Xeon).", "levels of the glass in our DFT code, once with HSE06 and twice with dielectric-dependent PBE0, 6 runs (104 atoms): 321 to 782 s each on 16 vCPUs (Intel Xeon).", "melt and quench of the insulator on the channel with PET-MAD, 10 runs (285 atoms): 879 to 3,126 s each on 16 vCPUs (AMD EPYC, Intel Xeon).", "r²SCAN relaxation of the stack in our DFT code, 10 runs (375 atoms): 431 to 1,145 s each on 16 vCPUs (Intel Xeon)."]}